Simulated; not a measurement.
{"reaction": "[WO₄]²⁻ + C₆H₆O₃ ⇌ [WO₃(C₆H₅O₃)(OH)]²⁻", "what": "Exchange of hydroxide, oxide or water for C₆H₆O₃, to give W(VI) with 1 × maltolate, at a net charge of −2", "ligand": {"name": "maltolate", "as_a_neutral_molecule": "C₆H₆O₃", "SMILES_without_its_movable_protons,_and_with_its_donors_numbered": "Cc1occc(=[O:1])c1[O-:2]"}, "about": "An equilibrium in water at 25 °C and infinite dilution, of the sort that decides what wet etches, cleans and polishes dissolve and keep in solution. A complex here has one central atom, and is given in its lowest form found, with whatever number of bound waters that has. Ions and ligands are crossed to fill series, so many of these species would really precipitate, polymerise or react further, or form too slowly to be seen, and none of that is considered.", "series": ["Exchange of hydroxide, oxide or water for C₆H₆O₃, to give M(VI) with 1 × maltolate, at a net charge of −2", "Exchange of hydroxide, oxide or water for L, with a charge of 0, to give W(VI) with 1 × L, at a net charge of −2", "Exchange of hydroxide, oxide or water for C₆H₆O₃, to give W(VI) with n × maltolate, at a net charge of −2", "Exchange of hydroxide, oxide or water for C₆H₆O₃, to give W(VI) with 1 × maltolate, at a net charge of q"], "method": {"solvent": "There are two models of the water, both inside a continuum. The fuller one gives each solute 12 explicit outer waters, beyond any that are bound to its centre. The other has no outer waters. The continuum has no hydrogen bonds, and hydrates small or highly charged ions too weakly, so without outer waters a reaction that neutralises charge is often too favourable by many powers of ten.", "structures": "The learned potential OrbMol-v2, with a cheap continuum and corrections from DFT, searched the number of bound waters, the donors, the protons' places, the shape and the conformation. The lowest forms were then relaxed in B3LYP-D4 by PySCF, in C-PCM water with SMD's radii, with def2-SVP on H to F, def2-TZVP on heavier atoms (less the main groups' f functions), and diffuse functions on N, chalcogens and halogens. They were ranked by their free energy in ωB97M-V, the main method, less 8 kJ/mol for each bound water, which is our estimate of its gain from outer waters. The lowest was given outer waters, as were any close second and any likely form with one or two more bound waters, which may last only among outer ones. The lowest of those was then taken, by that method and the potential's vibrations, or by DFT's own where those were in doubt. It's used in every method. The model with no outer waters uses the form from which that cluster was begun, which needn't be its own lowest. Except under its clusters, a species is described below as it is with no outer waters.", "outer_waters": "The learned potential searched about 250 arrangements of the outer waters on that form, and B3LYP-D4 relaxed the whole of the likeliest cluster in which the solute keeps its protons and ligands. Its vibrations are from one-sided differences of DFT's forces, less the potential's estimate of their anharmonic error. A solute X has the chemical potential of X(H₂O)₁₂, less that of (H₂O)₁₂ at a twelfth of the liquid's concentration. One minimum so stands for the liquid's many arrangements. Bound waters may come off as it relaxes, which leaves more than 12 outer ones, and those further ones are subtracted at water's own chemical potential. The solute's conformation isn't searched again among the waters, so it may keep an inner hydrogen bond that they would really open. A free ligand, or an ion with only water's ligands, usually has the mean of two or three independent searches. Any CCSD(T) value with outer waters is ωB97M-V's, plus what CCSD(T) changes in the reaction without them, in which each proton is for this counted as H₃O⁺ less H₂O. There is none if a species has another form among the waters.", "free_energies": "All methods share the terms for nuclear motion: a rigid rotor with B3LYP-D4's unscaled harmonic vibrations, from differences of its forces, with Grimme's free-rotor entropy for modes under about 100 cm⁻¹. Small imaginary wavenumbers, which waters' nearly free turns often give, count as real. The terms include the spin's multiplicity and the symmetry number, which for a complex and its clusters is that of its donors on the nearest ideal polyhedron, halved if it's chiral and its ligand isn't. A linear complex has the whole molecule's, if that is larger. Other forms, conformers and orbital degeneracy aren't counted. Solutes are at 1 mol/L, and water is the pure liquid.", "stand_ins": "So it searched again, with a closed-shell element standing in for the centre, for the forms and outer waters of [WO₄]²⁻, and for the forms and outer waters of [WO₃(C₆H₅O₃)(OH)]²⁻. DFT relaxed both results with the real element, and the second was taken if it was clearly lower or a new form.", "energies": "Final energies are single points by PySCF, in the def2-TZVPD basis with density fitting, in SMD's continuum of water at 25 °C, with SMD18's radii for Br and I and at least 2 Å for each metal. Elements past Kr have def2's scalar-relativistic core potentials, and there is no other relativity, no spin–orbit coupling and no counterpoise correction. The second continuum is C-PCM, with 1.2 times the van der Waals radii (1.32 Å for H, and at least 2.4 Å for metals) and no surface tensions. The values in a vacuum are on the same structures. There most ions with two or more negative charges don't bind their last electrons, which only the basis holds in. CCSD(T) is a composite estimate of its basis limit in a vacuum, with ωB97M-V's solvation energy added: Hartree–Fock in quadruple zeta, MP2's correlation extrapolated from triple and quadruple zeta (both by PySCF), and Psi4's DLPNO-CCSD(T) less its local MP2 in triple zeta, with its normal cut-offs, but for a tight one on pairs and looser ones on triples. The bases are jun-cc-pV(n+d)Z for H, B to F and Al to Cl, cc-pwCVnZ for the d block, and aug-cc-pwCVnZ less its highest diffuse shell for the heavier p block, with core potentials from Cu on. The d block's outer cores and the heavier p block's d shells are correlated, and other cores are frozen. On 14 small reactions of ours, the local approximation was 0.014 eV (0.6% of their mean size) from canonical CCSD(T) on average, and at most 0.04 eV (3%), and bound every complex a little too weakly. The local approximation can err more for a metal's oxo ions than for other species. On seven such reactions it was within 0.04 eV of canonical CCSD(T) for four, and off by 1.0, 2.2 and 2.3 powers of ten for the rest, the last being for HMnO₄'s pKa with no outer waters, which it puts at −2.0 against the canonical −4.3 (about 50% off).", "water": "With outer waters, a water molecule's chemical potential is the step from (H₂O)₁₂ to (H₂O)₁₃, by the means of about 16 searches of each. Without them, it's that of one molecule in the continuum, at 55.34 mol/L.", "properties": "Charges, spins and Wiberg's bond orders are of ωB97M-V's orbitals in SMD, in intrinsic atomic orbitals that are built on the free atoms' Hartree–Fock orbitals. The frontier levels are that calculation's too, where the lowest empty one is often a diffuse state, and the dipole is about the centre of mass.", "tests": "Of 464 species that were searched again with twice the starts, 13 came out over 14 kJ/mol lower with outer waters, which is 2.5 powers of ten in a constant, and 13 as much higher. The largest fall was 25 kJ/mol. Of 925 searches of outer waters on ions that had several, 1 ended over 25 kJ/mol above their middle one, or the lower of two. Such a stray is left out, but wouldn't be noticed in a complex with a ligand, which nearly always has only one. In 189 reactions with no outer waters, ωB97M-V/def2-QZVPPD was 2.9 kJ/mol from the main method on average (4.2% of their free energies' mean size). In 189 reactions with no outer waters, ωB97M-V by Psi4 was 0.9 kJ/mol from the main method on average (1.3% of their free energies' mean size).", "runs": "The runs below include those on rival forms, whose warnings needn't apply to the forms that are used."}, "results": [{"model": "with 12 outer waters", "equation": "[WO₄]²⁻ + C₆H₆O₃ ⇌ [WO₃(C₆H₅O₃)(OH)]²⁻", "known_error": "We found too few measured constants of this sort to check it. As a rough guide, this is the check of our binding constants. Against 553 binding constants that were measured, or follow from measured constants, ωB97M-V's values with 12 outer waters were 2.5 powers of ten off on average (50% of their mean size), with a mean error of +1.8.", "scatter": "Independent searches of one solute's outer waters scatter by about 6 kJ/mol, which here is a standard deviation of about 1.3 in the value.", "log₁₀ K of exchange": {"ωB97M-V": 1.9, "PBE0-D3(BJ)": -0.8, "r²SCAN-D4": 2.4, "CCSD(T)": 2.7}, "agreement": "The 4 methods differ in sign, and span 3.5, or 184% of ωB97M-V's value. They share the structures and the model of the water, whose errors aren't in that spread."}, {"model": "with no outer waters", "equation": "[WO₄]²⁻ + C₆H₆O₃ ⇌ [WO₃(C₆H₅O₃)(OH)]²⁻", "known_error": "We found too few measured constants of this sort to check it. As a rough guide, this is the check of our binding constants. Against 553 binding constants that were measured, or follow from measured constants, ωB97M-V's values with no outer waters were 9.3 powers of ten off on average (185% of their mean size), with a mean error of +9.3.", "log₁₀ K of exchange": {"ωB97M-V": -2.6, "PBE0-D3(BJ)": -3.8, "r²SCAN-D4": -1.1, "LC-ωPBE-D3(BJ)": -3.1, "CCSD(T)": -1.8}, "agreement": "The 5 methods agree in sign, and span 2.7, or 104% of ωB97M-V's value. They share the structures and the model of the water, whose errors aren't in that spread.", "in_another_continuum": {"ωB97M-V in C-PCM": -2.8}}], "free_energy's_parts_kJ_per_mol": {"ωB97M-V energy in a vacuum": -28.6, "ωB97M-V SMD solvation": 0.3, "B3LYP-D4 nuclear motion, with spin and symmetry": 43.1, "total with no outer waters": 14.7, "ωB97M-V change to the model with outer waters": -25.8, "total with 12 outer waters": -11.1}, "species": [{"species": "[WO₄]²⁻", "spin": "singlet", "coordination_number": 4, "shape": "tetrahedral", "bonds_to_the_centre": [{"donor": "O", "B3LYP-D4_lengths_Å": [1.795, 1.795, 1.795, 1.795], "ωB97M-V_bond_orders": [1.31, 1.31, 1.31, 1.31]}], "ωB97M-V_charges_e": {"W": 1.99, "O, on average": -1.0}, "ωB97M-V_levels_eV": {"highest filled": -9.658, "lowest empty": 1.085}, "ωB97M-V_dipole_D": 0.0, "ωB97M-V_SMD_solvation_energy_kJ_per_mol": -933.3, "CCSD_T1_diagnostic": 0.0237, "B3LYP-D4_zero_point_energy_kJ_per_mol": 28.0, "B3LYP-D4_symmetric_stretch_of_the_bonds_to_the_centre_cm⁻¹": 911, "symmetry_number": 12, "searched": {"relaxations by the learned potential": 528, "constitutions ranked by DFT": 23, "forms that DFT began to relax": 11}, "its_clusters_with_outer_waters": [{"hydrogen_bonds_given_to_the_outer_waters": 0, "hydrogen_bonds_taken_from_them": 8, "ωB97M-V_charge_on_them_e": -0.57, "B3LYP-D4_bonds_to_the_centre_Å": {"O": [1.791, 1.792, 1.795, 1.796]}, "ωB97M-V_chemical_potential_less_that_with_no_outer_waters_kJ_per_mol": -34.4}, {"hydrogen_bonds_given_to_the_outer_waters": 0, "hydrogen_bonds_taken_from_them": 8, "ωB97M-V_charge_on_them_e": -0.56, "B3LYP-D4_bonds_to_the_centre_Å": {"O": [1.782, 1.79, 1.794, 1.812]}, "ωB97M-V_chemical_potential_less_that_with_no_outer_waters_kJ_per_mol": -26.1}, {"hydrogen_bonds_given_to_the_outer_waters": 0, "hydrogen_bonds_taken_from_them": 9, "ωB97M-V_charge_on_them_e": -0.61, "B3LYP-D4_bonds_to_the_centre_Å": {"O": [1.78, 1.789, 1.802, 1.805]}, "ωB97M-V_chemical_potential_less_that_with_no_outer_waters_kJ_per_mol": -30.8}]}, {"species": "C₆H₆O₃", "spin": "singlet", "the_ligands'_movable_protons_are_on": {"phenolic O": 1}, "most_positive_proton": {"on": "O", "ωB97M-V_charge_e": 0.414, "B3LYP-D4_bond_length_Å": 0.978}, "ωB97M-V_most_negative_donor's_charge_e": -0.65, "ωB97M-V_levels_eV": {"highest filled": -8.84, "lowest empty": 0.68}, "ωB97M-V_dipole_D": 6.13, "ωB97M-V_SMD_solvation_energy_kJ_per_mol": -30.5, "CCSD_T1_diagnostic": 0.0155, "B3LYP-D4_zero_point_energy_kJ_per_mol": 293.5, "symmetry_number": 1, "searched": {"relaxations by the learned potential": 132, "constitutions ranked by DFT": 2, "forms that DFT began to relax": 2}, "its_clusters_with_outer_waters": [{"hydrogen_bonds_given_to_the_outer_waters": 1, "hydrogen_bonds_taken_from_them": 3, "ωB97M-V_charge_on_them_e": -0.08, "ωB97M-V_chemical_potential_less_that_with_no_outer_waters_kJ_per_mol": 12.6}, {"hydrogen_bonds_given_to_the_outer_waters": 1, "hydrogen_bonds_taken_from_them": 4, "ωB97M-V_charge_on_them_e": -0.12, "ωB97M-V_chemical_potential_less_that_with_no_outer_waters_kJ_per_mol": 14.4}, {"hydrogen_bonds_given_to_the_outer_waters": 1, "hydrogen_bonds_taken_from_them": 3, "ωB97M-V_charge_on_them_e": -0.07, "ωB97M-V_chemical_potential_less_that_with_no_outer_waters_kJ_per_mol": 21.1}]}, {"species": "[WO₃(C₆H₅O₃)(OH)]²⁻", "spin": "singlet", "coordination_number": 6, "shape": "distorted octahedral", "opposite_each_other": ["O and OH", "O and carbonyl O of C₆H₅O₃", "O and phenolic O of C₆H₅O₃"], "bonds_to_the_centre": [{"donor": "phenolic O of C₆H₅O₃", "B3LYP-D4_lengths_Å": [2.193], "ωB97M-V_bond_orders": [0.34]}, {"donor": "carbonyl O of C₆H₅O₃", "B3LYP-D4_lengths_Å": [2.355], "ωB97M-V_bond_orders": [0.22]}, {"donor": "O", "B3LYP-D4_lengths_Å": [1.778, 1.782, 1.799], "ωB97M-V_bond_orders": [1.43, 1.41, 1.34]}, {"donor": "OH", "B3LYP-D4_lengths_Å": [2.087], "ωB97M-V_bond_orders": [0.5]}], "ωB97M-V_charges_e": {"W": 1.98, "C₆H₅O₃": -0.58, "OH": -0.63, "O, on average": -0.92}, "most_positive_proton": {"on": "O", "ωB97M-V_charge_e": 0.368, "B3LYP-D4_bond_length_Å": 0.967}, "ωB97M-V_levels_eV": {"highest filled": -8.073, "lowest empty": 0.673}, "ωB97M-V_dipole_D": 21.84, "ωB97M-V_SMD_solvation_energy_kJ_per_mol": -963.4, "CCSD_T1_diagnostic": 0.0216, "B3LYP-D4_zero_point_energy_kJ_per_mol": 323.3, "symmetry_number": 0.5, "searched": {"relaxations by the learned potential": 352, "constitutions ranked by DFT": 41, "forms that DFT began to relax": 18}, "other_forms": [{"form": "[WO₂(C₆H₅O₃)(OH)₃]²⁻", "spin": "singlet", "shape": "octahedral", "donors": {"phenolic O of C₆H₅O₃": 1, "O": 2, "OH": 3}, "free_energy_above_it_with_no_outer_waters_kJ_per_mol": {"ωB97M-V": 22.3, "PBE0-D3(BJ)": 25.8, "r²SCAN-D4": 24.3, "LC-ωPBE-D3(BJ)": 23.7}}], "B3LYP-D4_harmonic_wavenumbers_cm⁻¹": "41 52 81 109 131 160 185 211 225 243 248 292 324 329 338 344 363 440 466 519 532 537 548 606 710 731 760 763 788 837 863 893 933 960 1032 1068 1103 1216 1277 1306 1369 1408 1414 1422 1494 1546 1615 1641 3028 3097 3164 3222 3246 3821", "B3LYP-D4_atoms_Å": "W 0.000 0.000 0.000; C 2.532 2.507 3.772; C 1.488 3.004 2.838; O 1.190 4.321 3.008; C 0.274 4.943 2.265; C -0.424 4.301 1.288; C -0.168 2.918 1.048; O -0.763 2.221 0.167; C 0.839 2.265 1.870; O 1.065 0.989 1.642; H 2.716 1.440 3.601; H 2.216 2.652 4.819; H 3.477 3.059 3.630; H 0.161 5.993 2.533; H -1.168 4.840 0.701; O -1.374 -0.116 1.567; O -1.344 -0.341 -1.120; O 1.207 0.766 -1.093; O 0.754 -1.575 0.335; H -0.991 0.150 2.414", "its_clusters_with_outer_waters": [{"hydrogen_bonds_given_to_the_outer_waters": 0, "hydrogen_bonds_taken_from_them": 10, "ωB97M-V_charge_on_them_e": -0.69, "B3LYP-D4_bonds_to_the_centre_Å": {"phenolic O of C₆H₅O₃": [2.177], "carbonyl O of C₆H₅O₃": [2.293], "O": [1.779, 1.788, 1.812], "OH": [2.053]}, "ωB97M-V_chemical_potential_less_that_with_no_outer_waters_kJ_per_mol": -40.2}], "the_first_cluster's_B3LYP-D4_atoms_Å": "W 0.000 0.000 0.000; C 2.366 1.914 4.149; C 1.511 2.598 3.145; O 1.426 3.943 3.310; C 0.698 4.714 2.501; C -0.003 4.207 1.448; C 0.044 2.804 1.207; O -0.546 2.214 0.246; C 0.820 1.992 2.119; O 0.815 0.686 1.899; H 2.695 0.941 3.763; H 1.810 1.742 5.087; H 3.246 2.532 4.384; H 0.742 5.767 2.778; H -0.581 4.868 0.803; O -1.646 -0.121 1.221; O -1.063 -0.057 -1.436; O 1.507 0.711 -0.710; O 0.513 -1.685 0.252; H -1.494 0.148 2.137; O 1.577 3.051 -2.100; H 0.852 2.767 -2.695; H 1.616 2.282 -1.476; O -0.929 -3.978 0.393; H -0.560 -4.475 1.139; H -0.368 -3.164 0.332; O -3.144 -2.358 0.998; H -2.449 -3.036 0.842; H -2.619 -1.527 1.145; O -3.470 -1.424 -1.647; H -2.635 -0.904 -1.643; H -3.476 -1.826 -0.749; O 3.630 2.235 -3.745; H 3.485 2.622 -4.621; H 2.929 2.635 -3.169; O 4.210 -1.089 2.369; H 3.392 -1.650 2.393; H 4.270 -0.706 3.257; O -0.246 1.454 -3.629; H 0.560 0.920 -3.770; H -0.657 1.001 -2.857; O 2.225 -0.164 -3.221; H 2.797 0.566 -3.541; H 2.004 0.099 -2.294; O 0.346 -0.961 4.009; H 0.790 -0.577 4.780; H 0.499 -0.308 3.281; O 1.935 -2.616 2.403; H 1.412 -2.165 3.103; H 1.476 -2.332 1.577; O 3.926 1.025 0.520; H 3.993 0.288 1.166; H 3.043 0.907 0.095; O -0.036 -1.933 -3.327; H 0.791 -1.437 -3.481; H -0.493 -1.377 -2.663"}], "run_times": ["a search by a learned potential (OrbMol-v2, with a cheap continuum), with single points by B3LYP-D4 in C-PCM water in PySCF, 3 runs (3 to 15 atoms): 18 to 154 s each on 8 vCPUs (AMD EPYC).", "relaxation of the likeliest forms by B3LYP-D4 in C-PCM water, in PySCF, 6 runs (3 to 15 atoms): 17 to 198 s each on 4 vCPUs (AMD EPYC, Intel Xeon).", "a search by a learned potential (OrbMol-v2, with a cheap continuum), with single points and forces by B3LYP-D4 in C-PCM water in PySCF, 2 runs (14 to 26 atoms): 142 to 1,346 s each on 8 vCPUs (AMD EPYC, Intel Xeon).", "a search by a learned potential (OrbMol-v2, with a cheap continuum and a closed-shell stand-in for the centre), with single points by B3LYP-D4 in C-PCM water in PySCF (14 atoms): 41 s on 8 vCPUs (AMD EPYC).", "a search by a learned potential (OrbMol-v2, with a cheap continuum and a closed-shell stand-in for the centre), with single points and forces by B3LYP-D4 in C-PCM water in PySCF, 2 runs (14 to 26 atoms): 165 to 1,151 s each on 8 vCPUs (AMD EPYC).", "vibrations by B3LYP-D4 in C-PCM water, in PySCF, 2 runs (3 to 5 atoms): 5 to 69 s each on 4 vCPUs (AMD EPYC).", "def2-TZVPD single points in PySCF, in four functionals in SMD water, and in ωB97M-V also in C-PCM and a vacuum, 5 runs (3 to 20 atoms): 11 to 1,297 s each on 4 vCPUs (AMD EPYC, Intel Xeon).", "a search for forms with more bound waters by a learned potential (OrbMol-v2, with a cheap continuum), with single points by B3LYP-D4 in C-PCM water in PySCF, 2 runs (11 to 23 atoms): 37 to 107 s each on 8 vCPUs (AMD EPYC).", "a search of outer waters by a learned potential (OrbMol-v2, with a cheap continuum), 7 runs (41 to 56 atoms): 520 to 1,407 s each on 32 vCPUs (AMD EPYC, Intel Xeon).", "relaxation with outer waters by B3LYP-D4 in C-PCM water, in PySCF, 11 runs (41 to 56 atoms): 577 to 3,168 s each on 16 vCPUs (AMD EPYC, Intel Xeon).", "a search of outer waters by a learned potential (OrbMol-v2, with a cheap continuum), with a closed-shell stand-in for the centre, 4 runs (41 to 56 atoms): 392 to 1,005 s each on 32 vCPUs (AMD EPYC, Intel Xeon).", "vibrations with outer waters by B3LYP-D4 in C-PCM water, in PySCF, 12 runs (41 to 56 atoms): 1,224 to 2,829 s each on 32 vCPUs (AMD EPYC, Intel Xeon).", "def2-TZVPD single points in PySCF, in three functionals in SMD water, 6 runs (41 to 51 atoms): 569 to 1,669 s each on 16 vCPUs (AMD EPYC, Intel Xeon).", "vibrations by B3LYP-D4 in C-PCM water, in PySCF, 3 runs (15 to 23 atoms): 159 to 967 s each on 16 vCPUs (AMD EPYC).", "relaxation of the likeliest forms by B3LYP-D4 in C-PCM water, in PySCF, 2 runs (26 atoms): 633 to 660 s each on 16 vCPUs (AMD EPYC, Intel Xeon).", "def2-TZVPD single points in PySCF, in four functionals in SMD water, and in ωB97M-V also in C-PCM and a vacuum (23 atoms): 939 s on 8 vCPUs (AMD EPYC).", "def2-TZVPD single points in PySCF, in three functionals in SMD water (56 atoms): 1,309 s on 32 vCPUs (AMD EPYC)."]}